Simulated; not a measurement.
{"layers_of": "iPr-amd", "formula": "C8H17N2", "series": "Only the coverage changes.", "abbreviations": {"iPr-amd": "N,N'-diisopropylacetamidinate, C8H17N2"}, "face": "Cu(111)", "about": "Part of a network of reactions for the thermal atomic layer deposition of Cu on itself. The slab was cut from the crystal at rev-vdW-DF2's lattice (a = 3.608 Å), and is 6.2 Å thick, with its lowest 50% of atoms held. In rev-vdW-DF2's tests of this slab with Cl, CO and an adatom, a finer k-mesh than the energies' moved an energy of adsorption by up to 0.02 eV (1.4%), a wider cell (where the site was the same) by 0.03 eV (2.2%), and more held layers by 0.04 eV (3.0%), where the percentages are of those energies' mean size.", "method": "Plane-wave PAW DFT in our DFT code. rev-vdW-DF2 made the structures and vibrations, from starts that learned potentials proposed, and r²SCAN+rVV10, optB88-vdW and RPBE are single points on those structures. optB88-vdW is close kin to rev-vdW-DF2, so their agreement shows little. RPBE has no dispersion, so it binds large fragments too weakly, to the slab and to each other. A star marks what is adsorbed. Energies are electronic, with no zero-point energy unless they say so. PET-MAD ran with D3 dispersion. The slab is Cu100, with its lowest 50 atoms held, in a cell of 1.41 nm² by 27.5 Å, with a dipole correction. Its k-mesh is 2×2 shifted for structures and 3×3 shifted for energies, which are extrapolated from a Gaussian smearing of 0.2 eV. Each energy had a search for lower electronic states. rev-vdW-DF2's also tested for a magnet, and the other methods have spin only where it found one. Each layer is the lowest that was found with every copy whole and touching the slab, and with no atom of the slab over about 1.8 Å from its site. It has to repeat with the cell, so an order that doesn't fit is missed. Copies may not come within bonding distance, of about 1.25 single bonds, except by metal, Si or B atoms, or as bare P. Nothing here tests a layer against breaking up, or against a compound of the film. The cell holds only a few copies, and some counts can't pack evenly in it. So where the binding jumps, and by how much, depends on the cell as well as on the ligand. ", "known_errors": ["Against 9 binding energies of H, O and small molecules on Ru, Rh and Ir, derived from measurements, the mean absolute error was 0.33 eV (29% of the mean size) in rev-vdW-DF2, 0.49 (43%) in r²SCAN+rVV10, 0.33 (29%) in optB88-vdW and 0.29 (25%) in RPBE. In rev-vdW-DF2, all of them were too strong. RPBE's error is mostly that of NH₃ and two alkanes, which it binds too weakly or not at all. In rev-vdW-DF2, 7 differences between them of over 0.2 eV (0.61 on average) were 25% off, and 100% had the right sign. So rev-vdW-DF2 missed our pass mark (0.2 eV and 25%, with differences under 50% off and 85% right in sign). Trends between faces are barely tested. No measured case had a halogen, a precursor or a large ligand, or was on Mo or a compound.", "Against the 7 densest layers seen in vacuum on Ru and Rh, the mean absolute error was 0.10 of a layer (17% of the mean size) in rev-vdW-DF2, 0.14 (23%) in r²SCAN+rVV10, 0.10 (17%) in optB88-vdW and 0.08 (14%) in RPBE. Ours end where one more molecule binds by under 30 kT, partly at assumed temperatures, and Cl's and Br's were 56% and 31% too dense in rev-vdW-DF2, though slow sticking may limit the measured ones. Against 2 measured falls of binding with coverage on Ru, the mean absolute error was 0.18 eV (41% of the mean size) in rev-vdW-DF2, 0.15 (34%) in r²SCAN+rVV10, 0.18 (40%) in optB88-vdW and 0.07 (16%) in RPBE. So rev-vdW-DF2 met our pass mark (20% in the layers, and 0.2 eV and 50% in the falls). No measured case was of a large ligand, or on Mo or a compound.", "For 42 random fragments and faces, a search twice as long from another seed differed by 0.010 eV a copy on average over 216 counts (4% of their mean change with coverage), and 0.24 at worst, where no atom of the slab had moved by over 0.8 Å. Where one had, it was 0.037 eV a copy on average over 69 counts (11% of their mean change with coverage), and 0.23 at worst.", "In 54 random cases with no spin in the narrower cells, VASP's r²SCAN+rVV10 gave the changes in a copy's mean energy with coverage within 0.011 eV of this program's on average (2.4% of their mean size), and 0.05 eV at worst."], "search": "At each count the learned potential PET-MAD began 48 to 96 relaxations, of ordered and random arrangements and of changes to the lowest. Another learned potential also ranked the lowest, with short anneals. DFT relaxed up to 5 of each count, and a lower one may exist.", "reaction": "8 CH4(g) + 2 NH3(g) → iPr-amd* + 10.5 H2(g)", "how_to_read": "A further copy's energy is the mean for those added since the row before. Structures have z from the clean slab's highest atom, and leave out H. Distances between copies leave out H.", "clean_face_in_rev-vdW-DF2": {"sides_Å": [[12.76, 0.0], [-6.38, 11.05]], "repeats_of_its_smallest_cell": 25, "work_function_eV": 5.04, "highest_atoms_Å": "Cu 0.00 1.47 -2.06; Cu -1.28 3.68 -2.06; Cu -2.55 5.89 -2.06; Cu -3.83 8.10 -2.06; Cu -5.10 10.31 -2.06; Cu 2.55 1.47 -2.06; Cu 1.27 3.68 -2.06; Cu 0.00 5.89 -2.06; Cu -1.28 8.10 -2.06; Cu -2.55 10.31 -2.06; Cu 5.10 1.47 -2.06; Cu 3.83 3.68 -2.06; Cu 2.55 5.89 -2.06; Cu 1.27 8.10 -2.06; Cu 0.00 10.31 -2.06; Cu 7.65 1.47 -2.06; Cu 6.38 3.68 -2.06; Cu 5.10 5.89 -2.06; Cu 3.83 8.10 -2.06; Cu 2.55 10.31 -2.06; Cu 10.20 1.47 -2.06; Cu 8.93 3.68 -2.06; Cu 7.65 5.89 -2.06; Cu 6.38 8.10 -2.06; Cu 5.10 10.31 -2.06; Cu 1.27 0.74 0.00; Cu 0.00 2.95 0.00; Cu -1.28 5.16 0.00; Cu -2.55 7.37 0.00; Cu -3.83 9.57 0.00; Cu 3.82 0.74 0.00; Cu 2.55 2.95 0.00; Cu 1.27 5.16 0.00; Cu 0.00 7.37 0.00; Cu -1.28 9.57 0.00; Cu 6.37 0.74 0.00; Cu 5.10 2.95 0.00; Cu 3.82 5.16 0.00; Cu 2.55 7.37 0.00; Cu 1.27 9.57 0.00; Cu 8.93 0.74 0.00; Cu 7.65 2.95 0.00; Cu 6.37 5.16 0.00; Cu 5.10 7.37 0.00; Cu 3.82 9.57 0.00; Cu 11.48 0.74 0.00; Cu 10.20 2.95 0.00; Cu 8.93 5.16 0.00; Cu 7.65 7.37 0.00; Cu 6.37 9.57 0.00"}, "layers": [{"copies": 1, "per_nm²": 0.7, "each_further_copy_eV": {"rev-vdW-DF2": 6.01, "r²SCAN+rVV10": 6.56, "optB88-vdW": 5.78, "RPBE": 9.36, "range": "3.58 eV, 52% of their mean size (0.78 eV without RPBE)", "signs": "agree"}, "in_rev-vdW-DF2": {"copies_by_their_bonds": {"N to 1 Cu (×2)": 1}, "bonds_to_the_slab_Å": {"N–Cu": "1.97"}, "mean_bader_charge_e": -0.44, "work_function_eV": 4.15, "largest_move_of_a_slab_atom_Å": 0.13, "structure_Å": "C -3.43 6.40 4.27; C -3.29 6.32 2.77; N -2.67 7.30 2.10; C -2.03 8.45 2.76; C -0.70 8.11 3.45; C -2.96 9.37 3.56; N -3.82 5.29 2.10; C -4.49 4.14 2.76; C -5.75 4.47 3.57; C -3.52 3.18 3.45"}}, {"copies": 2, "per_nm²": 1.4, "each_further_copy_eV": {"rev-vdW-DF2": 5.93, "r²SCAN+rVV10": 6.51, "optB88-vdW": 5.59, "RPBE": 9.66, "range": "4.07 eV, 59% of their mean size (0.92 eV without RPBE)", "signs": "agree"}, "mean_of_all_copies_eV": {"rev-vdW-DF2": 5.97, "r²SCAN+rVV10": 6.53, "optB88-vdW": 5.68, "RPBE": 9.51}, "in_rev-vdW-DF2": {"copies_by_their_bonds": {"N to 1 Cu (×2)": 2}, "bonds_to_the_slab_Å": {"N–Cu": "1.98 to 1.99"}, "to_the_nearest_other_copy_Å": "3.68", "mean_bader_charge_e": -0.48, "work_function_eV": 3.68, "largest_move_of_a_slab_atom_Å": 0.17, "structure_Å": "C -1.16 10.82 4.28; C -0.95 10.73 2.78; N -0.32 11.71 2.13; C 0.24 12.90 2.80; C -0.77 13.78 3.56; C 1.54 12.63 3.56; N -1.43 9.68 2.11; C -2.14 8.55 2.74; C -1.24 7.56 3.49; C -3.44 8.90 3.48; C 4.95 10.56 4.29; C 4.74 10.65 2.79; N 4.11 9.67 2.13; C 3.54 8.48 2.81; C 4.54 7.60 3.57; C 2.24 8.77 3.56; N 5.23 11.69 2.11; C 5.94 12.83 2.75; C 5.03 13.81 3.49; C 7.24 12.48 3.49"}}, {"copies": 3, "per_nm²": 2.1, "each_further_copy_eV": {"rev-vdW-DF2": 7.67, "r²SCAN+rVV10": 8.04, "optB88-vdW": 7.29, "RPBE": 13.01, "range": "5.72 eV, 64% of their mean size (0.75 eV without RPBE)", "signs": "agree"}, "mean_of_all_copies_eV": {"rev-vdW-DF2": 6.54, "r²SCAN+rVV10": 7.03, "optB88-vdW": 6.22, "RPBE": 10.68}, "in_rev-vdW-DF2": {"copies_by_their_bonds": {"N to 1 Cu (×2)": 3}, "bonds_to_the_slab_Å": {"N–Cu": "1.98 to 2.03"}, "to_the_nearest_other_copy_Å": "2.92 to 3.00", "mean_bader_charge_e": -0.51, "work_function_eV": 3.3, "largest_move_of_a_slab_atom_Å": 0.33, "structure_Å": "C -3.30 6.48 4.34; C -3.37 6.44 2.82; N -2.87 7.46 2.10; C -2.52 8.72 2.78; C -1.13 8.68 3.45; C -3.69 9.27 3.63; N -3.91 5.40 2.19; C -4.30 4.15 2.87; C -4.91 4.15 4.28; C -3.14 3.19 2.91; C 4.58 4.35 4.39; C 4.71 4.21 2.88; N 4.42 5.25 2.08; C 4.48 6.62 2.60; C 5.80 6.97 3.28; C 3.22 7.14 3.30; N 5.05 3.03 2.34; C 5.27 1.92 3.27; C 4.03 1.06 3.46; C 6.45 1.05 2.86; C -0.55 2.02 4.38; C -0.53 1.87 2.86; N -0.04 2.86 2.10; C 0.55 4.08 2.68; C -0.41 5.14 3.20; C 1.73 3.85 3.59; N -1.04 0.77 2.29; C -1.61 -0.35 3.08; C -0.82 -0.85 4.31; C -3.08 -0.16 3.46"}}, {"copies": 4, "per_nm²": 2.8, "mean_of_all_copies_eV": {"rev-vdW-DF2": 8.41, "r²SCAN+rVV10": 8.96, "optB88-vdW": 8.09, "RPBE": 13.0}, "in_rev-vdW-DF2": {"copies_by_their_bonds": {"N to 1 Cu (×2)": 3, "H to 1 Cu; N to 1 Cu (×2)": 1}, "bonds_to_the_slab_Å": {"H–Cu": "1.85", "N–Cu": "2.02 to 2.19"}, "to_the_nearest_other_copy_Å": "2.77 to 2.88", "mean_bader_charge_e": -0.53, "work_function_eV": 3.13, "largest_move_of_a_slab_atom_Å": 1.16, "structure_Å": "C -1.03 6.47 4.19; C -0.56 6.28 2.74; N 0.24 7.16 2.16; C 0.30 8.49 2.79; C -1.11 9.05 2.77; C 0.98 8.65 4.16; N -0.97 5.20 2.07; C -2.00 4.42 2.75; C -3.30 5.20 2.61; C -2.07 3.01 2.23; C -3.35 10.71 4.52; C -3.32 10.70 2.99; N -2.70 11.68 2.34; C -1.80 12.58 3.09; C -2.37 13.37 4.30; C -0.56 11.84 3.55; N -3.93 9.71 2.32; C -4.77 8.74 3.04; C -4.17 7.82 4.12; C -5.99 9.38 3.67; C 1.77 5.11 4.01; C 2.47 4.53 2.82; N 2.06 3.37 2.31; C 0.89 2.71 2.96; C 0.72 2.57 4.52; C 0.71 1.32 2.38; N 3.47 5.23 2.27; C 3.85 6.49 2.93; C 5.12 7.01 2.26; C 4.07 6.50 4.48; C 8.36 1.53 5.36; C 8.44 1.72 3.84; N 8.98 0.76 3.08; C 9.74 -0.25 3.83; C 10.13 -1.36 2.90; C 10.95 0.29 4.58; N 7.90 2.81 3.29; C 7.21 3.71 4.23; C 6.46 4.75 3.44; C 8.08 4.35 5.37"}}], "denser_layers": "The search stopped once further copies bound over 3.5 eV more weakly than a lone one on PET-MAD. Beyond 3 in the cell further copies bind over 3.5 eV more weakly than a lone one in rev-vdW-DF2, so those rows are forced packings. A real layer may saturate well before that, or take up more by rebuilding the face further.", "lower_structures": ["In rev-vdW-DF2, with 4 in the cell, a start in which one of the slab's atoms left its site ended 2.76 eV a cell lower, so that layer is at best metastable."], "whether_the_methods_agree_on_further_copies": {"margin_eV": 0.05, "on_each_member's_sign": {"agree": 3, "disagree": 0}, "on_each_pair's_order": {"agree": 2, "disagree": 1}}, "doubts": ["Some of these results are doubtful; see the notes after them."], "notes_on_the_results": {"doubts": ["With 4 in the cell, atoms of the slab move by up to 1.2 Å, which the listed structures don't show. So those energies include a lifting of atoms or a rebuilding of the face, which wasn't searched for itself. They can lie several eV a cell above the lowest, so no further copy's energy is listed between such a row and the next."]}, "run_times": ["a search for a fragment's layers with the learned potential PET-MAD (235 atoms): 6,633 s on 16 vCPUs (Intel Xeon).", "anneals by molecular dynamics, and relaxations with a learned potential, and not DFT, 4 runs (127 to 208 atoms): 110 to 141 s each on one shared H100.", "relaxations with a learned potential, and not DFT, 4 runs (127 to 208 atoms): 2 to 7 s each on one shared H100.", "rev-vdW-DF2 relaxation of a slab in our DFT code, 18 runs (100 to 208 atoms): 52 to 1,261 s each on 16 vCPUs (AMD EPYC, Intel Xeon).", "a run of our DFT code that needed more memory, 3 runs (127 to 181 atoms): 790 to 914 s each on 16 vCPUs (AMD EPYC).", "rev-vdW-DF2 single point on a slab in our DFT code, with a search for lower electronic states, 4 runs (127 to 208 atoms): 388 to 1,333 s each on 32 vCPUs (AMD EPYC, Intel Xeon).", "r²SCAN+rVV10 single point on a slab in our DFT code, with a search for lower electronic states, 4 runs (100 to 181 atoms): 196 to 839 s each on 16 vCPUs (AMD EPYC, Intel Xeon).", "optB88-vdW single point on a slab in our DFT code, with a search for lower electronic states, 4 runs (100 to 181 atoms): 117 to 473 s each on 16 vCPUs (AMD EPYC, Intel Xeon).", "RPBE single point on a slab in our DFT code, with a search for lower electronic states, 4 runs (100 to 181 atoms): 89 to 307 s each on 16 vCPUs (AMD EPYC, Intel Xeon).", "rev-vdW-DF2 single point on a slab in our DFT code, with a search for lower electronic states, 2 runs (100 atoms): 37 to 1,438 s each on 16 vCPUs (AMD EPYC, Intel Xeon).", "r²SCAN+rVV10 single point on a slab in our DFT code, with a search for lower electronic states (208 atoms): 210 s on 32 vCPUs (AMD EPYC).", "optB88-vdW single point on a slab in our DFT code, with a search for lower electronic states (208 atoms): 86 s on 32 vCPUs (AMD EPYC).", "RPBE single point on a slab in our DFT code, with a search for lower electronic states (208 atoms): 71 s on 32 vCPUs (AMD EPYC)."]}